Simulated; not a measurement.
{"formula": "Ag6Al5", "space_group": "P-1", "property": "orbital make-up of the electronic states", "method": {"name": "r²SCAN, with Löwdin's projections of the states", "program": "our DFT code", "known_error": "In our tests on 61 crystals, our DFT code and VASP agreed within 0.05 eV on a centre and 1 point on a share nine times in ten, but another choice of orbitals often changes a share by 10 to 60% of itself, and typically moves a centre by 0.1 eV, or by 0.3 for an early metal's d and 0.7 for a metal's p."}, "notes": ["Our DFT code projects the states on free atoms' orbitals, made orthogonal by Löwdin's method, and our own script averages over energy, so counts and shares are approximate.", "A shell's centre is the mean energy of the middle 80% of its filled states, over all its element's atoms, and its marks are the means around their 10% and 90% points. Its count includes its share of the bonds, so a formally empty shell has one too.", "Energies are from the Fermi level, and states are counted down to −12 eV, or −17 for Al 3p. A shell may have gaps between its marks, so its centre is a mean and needn't be a level. Weight in a distant band can pull a mark far out, and the centre too.", "Densities of states are of both spins, and are converged to about 5%, except beside narrow peaks and in dips. Those at the Fermi level are averaged over about 0.1 eV, so beside a steep edge they take in its tail.", "The rest of the states lies in shells that aren't named, such as most elements' outer s, or in no orbital, as between the atoms. Most metals' empty p shells aren't projected on, so their neighbours' counts and shares take in part of that weight."], "caution": "The crystal's structure or ground state is in some doubt; see the notes after the results.", "structure": {"cell": {"a": 4.926, "b": 5.055, "c": 7.415, "alpha": 93.08, "beta": 96.33, "gamma": 99.33}, "sites": [["Ag", "2i", 0.103, 0.188, 0.3736], ["Ag", "2i", 0.2695, 0.5448, 0.0954], ["Ag", "2i", 0.443, 0.9134, 0.8118], ["Al", "1a", 0, 0, 0], ["Al", "2i", 0.1861, 0.3627, 0.7338], ["Al", "2i", 0.3587, 0.7238, 0.456]], "relaxed_in": "r²SCAN", "starting_structure": "a calculated one from the Alexandria database"}, "values": {"filled_shells": {"Ag 4d": {"electrons_per_atom": 9.8, "centre_eV": -5.81, "lower_mark_eV": -7.0, "upper_mark_eV": -4.4}, "Al 3p": {"electrons_per_atom": 2.5, "centre_eV": -4.07, "lower_mark_eV": -8.0, "upper_mark_eV": -0.8}}, "states_at_the_fermi_level_per_eV_per_atom": 0.26, "mean_states_per_eV_per_atom_in_ranges_from_the_fermi_level": {"−1.5 to 0 eV": 0.28, "−0.3 to 0 eV": 0.26, "0 to 0.3 eV": 0.27, "0 to 1.5 eV": 0.3}, "shares_at_the_fermi_level_percent": {"Al 3p": 49, "Ag 4d": 12, "the rest": 39}, "states_at_the_fermi_level_per_eV_per_atom_of_its_element": {"Ag 4d": 0.057, "Al 3p": 0.28}}, "ground_state": {"method": "r²SCAN", "program": "our DFT code", "energy_above_hull_meV_per_atom": 45, "magnetic_order": "none"}, "notes_on_the_results": {"notes": ["Within 1.5 eV of the Fermi level the density of states, per eV and atom and averaged over about 0.1 eV, is highest (0.34) at +0.55 eV. Within 1.5 eV of the Fermi level it is lowest (0.26) at −0.05 eV.", "The remaining notes are on the crystal's structure and ground state.", "Another structure of this formula, one from Alexandria in space group Cm, lies 8 meV per atom below the crystal."]}, "run_times": {"this_property": ["Our DFT code, r²SCAN single point with density of states (11 atoms, 280 k-points, 1,638-point k-mesh for the density of states): 82 s on 16 vCPUs (Intel Xeon)."]}}